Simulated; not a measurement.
{"formula": "CoAl2Si2", "space_group": "C2/m", "property": "band gap", "method": {"name": "HSE06, without phonons or spin–orbit coupling", "program": "dft", "known_error": "In our tests HSE06 closed several narrow gaps, of up to 0.3 eV, and an optical one of 0.75 eV. A zero can also be false where the real crystal has a lower symmetry."}, "notes": ["The remaining notes are on the crystal's structure and ground state.", "r²SCAN puts the magnetic metals Cr, Fe and Co too low in energy beside many of their compounds, so one that has been made can seem unstable, most of all where that element is among its competing phases."], "values": {"band_gap_eV": 0.0}, "structure": {"cell": {"a": 8.423, "b": 3.675, "c": 9.063, "beta": 96.22}, "sites": [["Co", "4i", 0.1916, 0, 0.3148], ["Al", "4i", 0.0963, 0, 0.6924], ["Al", "4i", 0.4111, 0, 0.8432], ["Si", "4i", 0.2944, 0, 0.0931], ["Si", "4i", 0.3617, 0, 0.5362]], "relaxed_in": "r²SCAN", "starting_structure": "a calculated one from the Alexandria database"}, "ground_state": {"method": "r²SCAN", "program": "dft", "energy_above_hull_meV_per_atom": 75, "band_gap_eV": 0.0, "magnetic_order": "none"}, "run_times": {"this_property": ["HSE06 single point with band energies (10 atoms, 120 k-points, bands at 8 k-points): 75 s on 16 vCPUs (AMD EPYC)."]}}